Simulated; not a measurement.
{"series": "on hydroxylated hexagonal La₂O₃(0001), with 10.0 OH per nm²: MMe₃ binds at O–H and loses Me as CH₄", "what_changes": "the central atom M", "about": "These values are gathered from the members' own records, and the series may have further members that aren't given here. A pair of members is compared in the methods that have both. The methods disagree on it if two put it in opposite orders, each by more than any stated margin, and it's otherwise too close to tell if one is within that margin. Signs are counted likewise. A percentage is null where the mean size is within the margin. Agreement between methods doesn't show that they're right.", "quantities": [{"quantity": "the barrier from the lowest earlier minimum on the surface to the saddle, in eV", "methods_and_checks": ["Plane-wave PAW DFT on slabs in the DFT code, with no zero-point terms. A learned potential proposed the structures, r²SCAN+rVV10 converged them, and any other method is a single point on those. This sort of step missed our check against measurements. Against 4 measured apparent activation energies, of silanes with silica's OH and of water with Al–CH₃, with zero-point terms added, r²SCAN+rVV10 was off by 0.27 eV on average (31% of their mean size), and too low in 2. On the same structures the error was 0.26 eV (30%) in HSE06-D3(BJ), 0.28 eV (33%) in rev-vdW-DF2, 0.48 eV (56%) in RPBE. Of 5 differences over 0.3 eV between those cases, r²SCAN+rVV10 had the right sign in 3, and was off by 0.45 eV (55%) on average. One reference was measured in supercritical CO₂, and one is our slope through two measured rates. No barrier of a metal precursor, or on a nitride, was checked. As a rough test of energies, one molecule's ligand exchanges in r²SCAN+rVV10 released this share of a whole cycle's measured heat, which includes the film's condensation: 72% for Al₂O₃. RPBE has no dispersion term, so can put a state that dispersion binds, as it does a large adsorbed molecule, far too high. The methods' agreement is therefore also counted without it."], "members": [{"member": "Al (monomer)", "note": "Its own record lists a doubt.", "r²SCAN+rVV10": 0.72, "HSE06-D3(BJ)": 0.74, "rev-vdW-DF2": 0.72, "RPBE": 0.83, "ωB97M-V": 0.78}, {"member": "In", "note": "Its own record lists a doubt.", "r²SCAN+rVV10": 0.71, "HSE06-D3(BJ)": 0.82, "rev-vdW-DF2": 0.75, "RPBE": 0.97, "ωB97M-V": 0.85}], "agreement": {"margin": 0.03, "all methods but RPBE": {"on_each_member's_sign": {"agree": 2, "disagree": 0}, "on_each_pair's_order": {"agree": 0, "disagree": 0, "too_close_to_tell": 1}}, "all methods": {"on_each_member's_sign": {"agree": 2, "disagree": 0}, "on_each_pair's_order": {"agree": 0, "disagree": 0, "too_close_to_tell": 1}}, "HSE06-D3(BJ) against r²SCAN+rVV10": {"on_each_member's_sign": {"agree": 2, "disagree": 0}, "on_each_pair's_order": {"agree": 0, "disagree": 0, "too_close_to_tell": 1}, "mean_difference": 0.065, "mean_absolute_difference_as_percent_of_the_mean_size": 9.1, "mean_absolute_difference_in_changes_between_members_as_percent_of_their_mean_size": null}, "rev-vdW-DF2 against r²SCAN+rVV10": {"on_each_member's_sign": {"agree": 2, "disagree": 0}, "on_each_pair's_order": {"agree": 0, "disagree": 0, "too_close_to_tell": 1}, "mean_difference": 0.02, "mean_absolute_difference_as_percent_of_the_mean_size": 2.8, "mean_absolute_difference_in_changes_between_members_as_percent_of_their_mean_size": null}, "ωB97M-V against r²SCAN+rVV10": {"on_each_member's_sign": {"agree": 2, "disagree": 0}, "on_each_pair's_order": {"agree": 0, "disagree": 0, "too_close_to_tell": 1}, "mean_difference": 0.1, "mean_absolute_difference_as_percent_of_the_mean_size": 14.0, "mean_absolute_difference_in_changes_between_members_as_percent_of_their_mean_size": null}, "RPBE against r²SCAN+rVV10": {"on_each_member's_sign": {"agree": 2, "disagree": 0}, "on_each_pair's_order": {"agree": 0, "disagree": 0, "too_close_to_tell": 1}, "mean_difference": 0.185, "mean_absolute_difference_as_percent_of_the_mean_size": 25.9, "mean_absolute_difference_in_changes_between_members_as_percent_of_their_mean_size": null}}}, {"quantity": "the largest rise on the whole way from the reactants to the products, any desorption included, in eV", "methods_and_checks": ["Plane-wave PAW DFT on slabs in the DFT code, with no zero-point terms. A learned potential proposed the structures, r²SCAN+rVV10 converged them, and any other method is a single point on those. This sort of step missed our check against measurements. Against 4 measured apparent activation energies, of silanes with silica's OH and of water with Al–CH₃, with zero-point terms added, r²SCAN+rVV10 was off by 0.27 eV on average (31% of their mean size), and too low in 2. On the same structures the error was 0.26 eV (30%) in HSE06-D3(BJ), 0.28 eV (33%) in rev-vdW-DF2, 0.48 eV (56%) in RPBE. Of 5 differences over 0.3 eV between those cases, r²SCAN+rVV10 had the right sign in 3, and was off by 0.45 eV (55%) on average. One reference was measured in supercritical CO₂, and one is our slope through two measured rates. No barrier of a metal precursor, or on a nitride, was checked. As a rough test of energies, one molecule's ligand exchanges in r²SCAN+rVV10 released this share of a whole cycle's measured heat, which includes the film's condensation: 72% for Al₂O₃. RPBE has no dispersion term, so can put a state that dispersion binds, as it does a large adsorbed molecule, far too high. The methods' agreement is therefore also counted without it."], "members": [{"member": "Al (monomer)", "note": "Its own record lists a doubt.", "r²SCAN+rVV10": 0.72, "HSE06-D3(BJ)": 0.74, "rev-vdW-DF2": 0.72, "RPBE": 0.83, "ωB97M-V": 0.78}, {"member": "In", "note": "Its own record lists a doubt.", "r²SCAN+rVV10": 0.71, "HSE06-D3(BJ)": 0.82, "rev-vdW-DF2": 0.75, "RPBE": 0.97, "ωB97M-V": 0.85}], "agreement": {"margin": 0.03, "all methods but RPBE": {"on_each_member's_sign": {"agree": 2, "disagree": 0}, "on_each_pair's_order": {"agree": 0, "disagree": 0, "too_close_to_tell": 1}}, "all methods": {"on_each_member's_sign": {"agree": 2, "disagree": 0}, "on_each_pair's_order": {"agree": 0, "disagree": 0, "too_close_to_tell": 1}}, "HSE06-D3(BJ) against r²SCAN+rVV10": {"on_each_member's_sign": {"agree": 2, "disagree": 0}, "on_each_pair's_order": {"agree": 0, "disagree": 0, "too_close_to_tell": 1}, "mean_difference": 0.065, "mean_absolute_difference_as_percent_of_the_mean_size": 9.1, "mean_absolute_difference_in_changes_between_members_as_percent_of_their_mean_size": null}, "rev-vdW-DF2 against r²SCAN+rVV10": {"on_each_member's_sign": {"agree": 2, "disagree": 0}, "on_each_pair's_order": {"agree": 0, "disagree": 0, "too_close_to_tell": 1}, "mean_difference": 0.02, "mean_absolute_difference_as_percent_of_the_mean_size": 2.8, "mean_absolute_difference_in_changes_between_members_as_percent_of_their_mean_size": null}, "ωB97M-V against r²SCAN+rVV10": {"on_each_member's_sign": {"agree": 2, "disagree": 0}, "on_each_pair's_order": {"agree": 0, "disagree": 0, "too_close_to_tell": 1}, "mean_difference": 0.1, "mean_absolute_difference_as_percent_of_the_mean_size": 14.0, "mean_absolute_difference_in_changes_between_members_as_percent_of_their_mean_size": null}, "RPBE against r²SCAN+rVV10": {"on_each_member's_sign": {"agree": 2, "disagree": 0}, "on_each_pair's_order": {"agree": 0, "disagree": 0, "too_close_to_tell": 1}, "mean_difference": 0.185, "mean_absolute_difference_as_percent_of_the_mean_size": 25.9, "mean_absolute_difference_in_changes_between_members_as_percent_of_their_mean_size": null}}}, {"quantity": "the saddle's energy from the gas, in eV", "methods_and_checks": ["Plane-wave PAW DFT on slabs in the DFT code, with no zero-point terms. A learned potential proposed the structures, r²SCAN+rVV10 converged them, and any other method is a single point on those. This sort of step missed our check against measurements. Against 4 measured apparent activation energies, of silanes with silica's OH and of water with Al–CH₃, with zero-point terms added, r²SCAN+rVV10 was off by 0.27 eV on average (31% of their mean size), and too low in 2. On the same structures the error was 0.26 eV (30%) in HSE06-D3(BJ), 0.28 eV (33%) in rev-vdW-DF2, 0.48 eV (56%) in RPBE. Of 5 differences over 0.3 eV between those cases, r²SCAN+rVV10 had the right sign in 3, and was off by 0.45 eV (55%) on average. One reference was measured in supercritical CO₂, and one is our slope through two measured rates. No barrier of a metal precursor, or on a nitride, was checked. As a rough test of energies, one molecule's ligand exchanges in r²SCAN+rVV10 released this share of a whole cycle's measured heat, which includes the film's condensation: 72% for Al₂O₃. RPBE has no dispersion term, so can put a state that dispersion binds, as it does a large adsorbed molecule, far too high. The methods' agreement is therefore also counted without it."], "members": [{"member": "Al (monomer)", "note": "Its own record lists a doubt.", "r²SCAN+rVV10": -1.6, "HSE06-D3(BJ)": -1.73, "rev-vdW-DF2": -1.3, "RPBE": -0.25, "ωB97M-V": -1.52}, {"member": "In", "note": "Its own record lists a doubt.", "r²SCAN+rVV10": -0.89, "HSE06-D3(BJ)": -0.93, "rev-vdW-DF2": -0.55, "RPBE": 0.57, "ωB97M-V": -0.75}], "agreement": {"margin": 0.03, "all methods but RPBE": {"on_each_member's_sign": {"agree": 2, "disagree": 0}, "on_each_pair's_order": {"agree": 1, "disagree": 0}}, "all methods": {"on_each_member's_sign": {"agree": 1, "disagree": 1}, "on_each_pair's_order": {"agree": 1, "disagree": 0}}, "HSE06-D3(BJ) against r²SCAN+rVV10": {"on_each_member's_sign": {"agree": 2, "disagree": 0}, "on_each_pair's_order": {"agree": 1, "disagree": 0}, "mean_difference": -0.085, "mean_absolute_difference_as_percent_of_the_mean_size": 6.8, "mean_absolute_difference_in_changes_between_members_as_percent_of_their_mean_size": 12.7}, "rev-vdW-DF2 against r²SCAN+rVV10": {"on_each_member's_sign": {"agree": 2, "disagree": 0}, "on_each_pair's_order": {"agree": 1, "disagree": 0}, "mean_difference": 0.32, "mean_absolute_difference_as_percent_of_the_mean_size": 25.7, "mean_absolute_difference_in_changes_between_members_as_percent_of_their_mean_size": 5.6}, "ωB97M-V against r²SCAN+rVV10": {"on_each_member's_sign": {"agree": 2, "disagree": 0}, "on_each_pair's_order": {"agree": 1, "disagree": 0}, "mean_difference": 0.11, "mean_absolute_difference_as_percent_of_the_mean_size": 8.8, "mean_absolute_difference_in_changes_between_members_as_percent_of_their_mean_size": 8.5}, "RPBE against r²SCAN+rVV10": {"on_each_member's_sign": {"agree": 1, "disagree": 1}, "on_each_pair's_order": {"agree": 1, "disagree": 0}, "mean_difference": 1.41, "mean_absolute_difference_as_percent_of_the_mean_size": 112.9, "mean_absolute_difference_in_changes_between_members_as_percent_of_their_mean_size": 15.5}}}, {"quantity": "the adsorption energy, in eV", "methods_and_checks": ["Plane-wave PAW DFT on slabs in the DFT code, with no zero-point terms. A learned potential proposed the structures, r²SCAN+rVV10 converged them, and any other method is a single point on those. This sort of step missed our check against measurements. Against 4 measured apparent activation energies, of silanes with silica's OH and of water with Al–CH₃, with zero-point terms added, r²SCAN+rVV10 was off by 0.27 eV on average (31% of their mean size), and too low in 2. On the same structures the error was 0.26 eV (30%) in HSE06-D3(BJ), 0.28 eV (33%) in rev-vdW-DF2, 0.48 eV (56%) in RPBE. Of 5 differences over 0.3 eV between those cases, r²SCAN+rVV10 had the right sign in 3, and was off by 0.45 eV (55%) on average. One reference was measured in supercritical CO₂, and one is our slope through two measured rates. No barrier of a metal precursor, or on a nitride, was checked. As a rough test of energies, one molecule's ligand exchanges in r²SCAN+rVV10 released this share of a whole cycle's measured heat, which includes the film's condensation: 72% for Al₂O₃. RPBE has no dispersion term, so can put a state that dispersion binds, as it does a large adsorbed molecule, far too high. The methods' agreement is therefore also counted without it."], "members": [{"member": "Al (monomer)", "note": "Its own record lists a doubt.", "r²SCAN+rVV10": -2.32, "HSE06-D3(BJ)": -2.47, "rev-vdW-DF2": -2.01, "RPBE": -1.08, "ωB97M-V": -2.3}, {"member": "In", "note": "Its own record lists a doubt. In its adsorbed state a bond of the surface's own has already changed.", "r²SCAN+rVV10": -1.61, "HSE06-D3(BJ)": -1.75, "rev-vdW-DF2": -1.31, "RPBE": -0.4, "ωB97M-V": -1.6}], "agreement": {"margin": 0.03, "all methods but RPBE": {"on_each_member's_sign": {"agree": 2, "disagree": 0}, "on_each_pair's_order": {"agree": 1, "disagree": 0}}, "all methods": {"on_each_member's_sign": {"agree": 2, "disagree": 0}, "on_each_pair's_order": {"agree": 1, "disagree": 0}}, "HSE06-D3(BJ) against r²SCAN+rVV10": {"on_each_member's_sign": {"agree": 2, "disagree": 0}, "on_each_pair's_order": {"agree": 1, "disagree": 0}, "mean_difference": -0.145, "mean_absolute_difference_as_percent_of_the_mean_size": 7.4, "mean_absolute_difference_in_changes_between_members_as_percent_of_their_mean_size": 1.4}, "rev-vdW-DF2 against r²SCAN+rVV10": {"on_each_member's_sign": {"agree": 2, "disagree": 0}, "on_each_pair's_order": {"agree": 1, "disagree": 0}, "mean_difference": 0.305, "mean_absolute_difference_as_percent_of_the_mean_size": 15.5, "mean_absolute_difference_in_changes_between_members_as_percent_of_their_mean_size": 1.4}, "ωB97M-V against r²SCAN+rVV10": {"on_each_member's_sign": {"agree": 2, "disagree": 0}, "on_each_pair's_order": {"agree": 1, "disagree": 0}, "mean_difference": 0.015, "mean_absolute_difference_as_percent_of_the_mean_size": 0.8, "mean_absolute_difference_in_changes_between_members_as_percent_of_their_mean_size": 1.4}, "RPBE against r²SCAN+rVV10": {"on_each_member's_sign": {"agree": 2, "disagree": 0}, "on_each_pair's_order": {"agree": 1, "disagree": 0}, "mean_difference": 1.22, "mean_absolute_difference_as_percent_of_the_mean_size": 62.3, "mean_absolute_difference_in_changes_between_members_as_percent_of_their_mean_size": 4.2}}}, {"quantity": "the reaction energy, in eV", "methods_and_checks": ["Plane-wave PAW DFT on slabs in the DFT code, with no zero-point terms. A learned potential proposed the structures, r²SCAN+rVV10 converged them, and any other method is a single point on those. This sort of step missed our check against measurements. Against 4 measured apparent activation energies, of silanes with silica's OH and of water with Al–CH₃, with zero-point terms added, r²SCAN+rVV10 was off by 0.27 eV on average (31% of their mean size), and too low in 2. On the same structures the error was 0.26 eV (30%) in HSE06-D3(BJ), 0.28 eV (33%) in rev-vdW-DF2, 0.48 eV (56%) in RPBE. Of 5 differences over 0.3 eV between those cases, r²SCAN+rVV10 had the right sign in 3, and was off by 0.45 eV (55%) on average. One reference was measured in supercritical CO₂, and one is our slope through two measured rates. No barrier of a metal precursor, or on a nitride, was checked. As a rough test of energies, one molecule's ligand exchanges in r²SCAN+rVV10 released this share of a whole cycle's measured heat, which includes the film's condensation: 72% for Al₂O₃. RPBE has no dispersion term, so can put a state that dispersion binds, as it does a large adsorbed molecule, far too high. The methods' agreement is therefore also counted without it."], "members": [{"member": "Al (monomer)", "note": "Its own record lists a doubt.", "r²SCAN+rVV10": -3.29, "HSE06-D3(BJ)": -3.34, "rev-vdW-DF2": -3.03, "RPBE": -2.43, "ωB97M-V": -3.23}, {"member": "In", "note": "Its own record lists a doubt.", "r²SCAN+rVV10": -2.15, "HSE06-D3(BJ)": -2.16, "rev-vdW-DF2": -1.89, "RPBE": -1.15, "ωB97M-V": -2.04}], "agreement": {"margin": 0.03, "all methods but RPBE": {"on_each_member's_sign": {"agree": 2, "disagree": 0}, "on_each_pair's_order": {"agree": 1, "disagree": 0}}, "all methods": {"on_each_member's_sign": {"agree": 2, "disagree": 0}, "on_each_pair's_order": {"agree": 1, "disagree": 0}}, "HSE06-D3(BJ) against r²SCAN+rVV10": {"on_each_member's_sign": {"agree": 2, "disagree": 0}, "on_each_pair's_order": {"agree": 1, "disagree": 0}, "mean_difference": -0.03, "mean_absolute_difference_as_percent_of_the_mean_size": 1.1, "mean_absolute_difference_in_changes_between_members_as_percent_of_their_mean_size": 3.5}, "rev-vdW-DF2 against r²SCAN+rVV10": {"on_each_member's_sign": {"agree": 2, "disagree": 0}, "on_each_pair's_order": {"agree": 1, "disagree": 0}, "mean_difference": 0.26, "mean_absolute_difference_as_percent_of_the_mean_size": 9.6, "mean_absolute_difference_in_changes_between_members_as_percent_of_their_mean_size": 0.0}, "ωB97M-V against r²SCAN+rVV10": {"on_each_member's_sign": {"agree": 2, "disagree": 0}, "on_each_pair's_order": {"agree": 1, "disagree": 0}, "mean_difference": 0.085, "mean_absolute_difference_as_percent_of_the_mean_size": 3.1, "mean_absolute_difference_in_changes_between_members_as_percent_of_their_mean_size": 4.4}, "RPBE against r²SCAN+rVV10": {"on_each_member's_sign": {"agree": 2, "disagree": 0}, "on_each_pair's_order": {"agree": 1, "disagree": 0}, "mean_difference": 0.93, "mean_absolute_difference_as_percent_of_the_mean_size": 34.2, "mean_absolute_difference_in_changes_between_members_as_percent_of_their_mean_size": 12.3}}}]}